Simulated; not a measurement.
{"formula": "LaY2ScSe6", "space_group": "R3", "property": "lattice thermal conductivity", "of": {"temperature_K": 600}, "method": {"name": "the phonons' Boltzmann equation with three-phonon, four-phonon and isotope scattering, and wave-like tunnelling between branches, on forces from r²SCAN+rVV10", "program": "The DFT code, phono3py 4.13 and FourPhonon 1.3, with our own scripts for the force constants", "known_error": "In our test of r²SCAN near 300 K on 7 crystals with such strongly damped phonons, it was typically a factor of 1.4 from the measured value, and mostly too low."}, "notes": ["La and Y are ordered here on sites with like surroundings, over which a real sample may mix them at random. The conductivity is the ordered model's. Scattering by disorder is left out, so the disordered alloy's may be several times lower, above all where it mixes unlike masses.", "The conductivity is a mean over directions, for the perfect lattice as it is at 0 K, whether or not that survives to this temperature.", "The force constants were fitted to the forces in 142 randomly displaced supercells, with Born charges found by perturbation theory with r²SCAN.", "The strongest bonds set the cubic forces' share, which says little of a loosely held atom.", "The carriers' medians are weighted by the heat that each mode carries, and that of the free path needn't be the product of the other two. These medians follow whichever modes still carry the heat, so more scattering can raise them.", "Branches are counted from the lowest at each wavevector.", "The phonons' mesh has 1,089 wavevectors, and a listed mode's share of the heat is that of all its equivalent wavevectors together. The modes nearest Γ also stand for the longer waves that the mesh misses, so their shares, and those of the lowest frequencies, depend on the mesh. The four-phonon rates are sampled at random, so the lifetime and share of a mode that is scattered mostly that way can be far off.", "Tunnelling between branches is in the conductivity, and is left out of the shares of the heat and of the medians.", "An element's sites are numbered in the order in which the structure lists them.", "Wavevectors q are in the reciprocal axes of the conventional cell.", "The remaining notes are on the crystal's structure and ground state.", "The gap in r²SCAN+rVV10 is typically 20 to 30% too narrow, by our tests."], "caution": "Some of these results are doubtful; see the notes after them.", "values": {"conductivity_W_per_m_K": 0.95, "conductivity_by_axis_W_per_m_K": {"a": 0.88, "b": 0.88, "c": 1.1}, "isotopically_pure_conductivity_W_per_m_K": 0.95, "conductivity_in_100_nm_grains_W_per_m_K": 0.78, "conductivity_by_axis_within_one_100_nm_grain_W_per_m_K": {"a": 0.72, "b": 0.72, "c": 0.9}, "frequency_below_which_heat_is_carried_in_100_nm_grains_cm-1": {"50%": 33, "90%": 129}, "percent_of_heat_by_the_lowest_three_branches_in_100_nm_grains": 67, "lattice_thermal_diffusivity_mm2_per_s": 0.66, "isochoric_heat_capacity_MJ_per_m3_K": 1.44, "heat_carriers": {"median_free_path_nm": 20, "median_speed_km_per_s": 1.9, "median_lifetime_ps": 8.7, "percent_of_heat_capacity_that_carries_half_the_heat": 0.45}, "frequency_below_which_heat_is_carried_cm-1": {"50%": 28, "90%": 110}, "percent_of_heat_by_frequency_cm-1": {"0 to 20": 26, "20 to 40": 43, "40 to 60": 8, "60 to 80": 6, "80 to 100": 6, "100 to 120": 3, "120 to 140": 2, "140 to 160": 2, "over 160": 4}, "percent_of_heat_by_branch": {"1": 23, "2": 30, "3": 22, "4": 2, "5": 2, "6": 2, "7 to 30": 18}, "modes_that_carry_the_most_heat": [{"branch": 3, "at": "q = (1/11, 0, 0)", "equivalent_wavevectors": 6, "frequency_cm-1": 21, "speed_km_per_s": 4.2, "lifetime_ps": 26, "percent_of_heat": 9.2}, {"branch": 2, "at": "q = (1/11, 0, 0)", "equivalent_wavevectors": 6, "frequency_cm-1": 11, "speed_km_per_s": 2.3, "lifetime_ps": 46, "percent_of_heat": 4.9}, {"branch": 1, "at": "q = (1/11, 0, 0)", "equivalent_wavevectors": 6, "frequency_cm-1": 9, "speed_km_per_s": 1.9, "lifetime_ps": 49, "percent_of_heat": 3.5}, {"branch": 2, "at": "q = (0, 1/11, 1/3)", "equivalent_wavevectors": 6, "frequency_cm-1": 15, "speed_km_per_s": 2.1, "lifetime_ps": 38, "percent_of_heat": 3.5}, {"branch": 1, "at": "q = (1/11, 0, 1/3)", "equivalent_wavevectors": 6, "frequency_cm-1": 15, "speed_km_per_s": 1.9, "lifetime_ps": 38, "percent_of_heat": 2.7}, {"branch": 3, "at": "q = (0, 0, 1/3)", "equivalent_wavevectors": 2, "frequency_cm-1": 23, "speed_km_per_s": 3.8, "lifetime_ps": 21, "percent_of_heat": 2.6}, {"branch": 3, "at": "q = (1/11, 0, 1/3)", "equivalent_wavevectors": 6, "frequency_cm-1": 31, "speed_km_per_s": 3.8, "lifetime_ps": 8.8, "percent_of_heat": 2.5}, {"branch": 1, "at": "q = (0, 1/11, 1/3)", "equivalent_wavevectors": 6, "frequency_cm-1": 14, "speed_km_per_s": 1.9, "lifetime_ps": 31, "percent_of_heat": 2.3}], "heat_capacity_weighted_anharmonic_linewidth_percent_of_frequency": 5.5, "cubic_forces_at_classical_thermal_displacements_percent_of_harmonic": 28, "four_phonon_percent_of_heat_carrying_phonons_scattering": 15, "tunnelling_percent_of_conductivity": 30}, "structure": {"cell": {"a": 7.167, "c": 19.195}, "sites": [["La", "3a", 0, 0, 0], ["Y", "3a", 0, 0, 0.2009], ["Y", "3a", 0, 0, 0.7089], ["Sc", "3a", 0, 0, 0.5116], ["Se", "9b", 0.0081, 0.3584, 0.7744], ["Se", "9b", 0.055, 0.6898, 0.2715]], "relaxed_in": "r²SCAN+rVV10", "starting_structure": "a calculated one from the Alexandria database"}, "ground_state": {"method": "r²SCAN+rVV10", "program": "dft", "energy_above_hull_meV_per_atom": 90, "magnetic_order": "none"}, "notes_on_the_results": {"notes": ["The conductivity would be 13% higher without four-phonon scattering, and unchanged in the relaxation-time approximation.", "Our own correction for the longest sound waves, which phono3py's mesh samples poorly, gives 11% of the conductivity.", "The grains' walls are taken to scatter every phonon. The conductivity in grains includes 0.28 W/(m K) of tunnelling, which was calculated again with the walls' scattering added to the modes' widths. The values by axis within one grain include tunnelling.", "Tunnelling isn't calculated again for the mean values without four-phonon scattering and with one isotope of each element, but is held at 0.28 W/(m K).", "By the fitted force constants, the lowest optical mode at Γ is 58 cm⁻¹, with 58% of its kinetic energy on Se (47% on Se2 and 11% on Se1), 25% on La and 14% on Y; and the lowest mode of the waves that double the cell, at q = (1/2, 0, 1/2), is 25 cm⁻¹, with 67% of its kinetic energy on Se (49% on Se2 and 18% on Se1), 18% on La and 12% on Y. Under 40 cm⁻¹ the fit can be off by tens of cm⁻¹, and can hide a weak instability. A mode can be low because its atoms are heavy, so these shares needn't show which atom is held most loosely.", "At 600 K its phonons are strongly damped. Heat then also shifts their frequencies, which is left out, and can change the value by a third or more.", "A separate calculation of its harmonic spectrum, by frozen waves, found no imaginary mode at its own wavevectors."]}, "run_times": {"this_property": ["Drawing of randomly displaced supercells: 2 s on 4 vCPUs (AMD EPYC).", "r²SCAN+rVV10 single point, 146 runs: from 7 s (30 atoms, 9 k-points) to 34 s (50 atoms, 9 k-points) on 16 vCPUs (AMD EPYC), summing to 42 min.", "r²SCAN DFPT permittivity and Born charges with their ground state (10 atoms, 4×4×4 k-mesh, further k-points of its own for the field's response): 13 s on 16 vCPUs (AMD EPYC).", "phono3py and FourPhonon, phonon Boltzmann transport with three-phonon scattering and randomly sampled four-phonon processes, after a fit of force constants to given forces (10 atoms, 1,089 three-phonon q-points): 4.2 min on 16 vCPUs (Intel Xeon).", "Together these used 12 vCPU-hours."]}}